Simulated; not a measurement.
{"material": "amorphous Ta₀.₉La₀.₁O₂.₄ on GaSb", "family": "amorphous insulators on silicon, germanium and other cubic channels", "design": {"channel": "GaSb", "host": "Ta", "guest": "La", "share": 0.1, "nitrogen": 0}, "what": "band alignment of amorphous Ta₀.₉La₀.₁O₂.₄ and GaSb(001), as the mean of 10 stacks", "method": "A stack is periodic, with two abrupt interfaces on GaSb(001), and has no native oxide, interlayer, hydrogen or fixed charge. Both of the channel's faces end in Ga. The insulator has just enough extra anions to take the electrons of the faces' cut bonds. The insulator was melted and quenched between the faces by the learned potential PET-MAD, with every mass set to 25 u, under restraints that keep the channel whole, its back bonds free of anions, the anions apart and the film unpolarised. Then r²SCAN relaxed it for up to about eight steps at one k-point, with the channel's inner planes held, and lined up the two sides by the potentials at their atoms. The insulator's edges are medians over 6 cells of the glass alone, which PET-MAD quenched and r²SCAN relaxed. They are from PBE0 with 1/ε∞ of exact exchange, in one snapshot of PET-MAD's zero-point and 300 K vibrations. The channel's edges are HSE06's at r²SCAN's lattice, with the valence edge raised as spin–orbit coupling raises r²SCAN's. The code is our DFT code, but for the channel's lattice and spin–orbit shift and the glass's ε∞, which are VASP's. The optical permittivity is from r²SCAN in VASP.", "check_against_measurements": {"summary": "This method failed its check, against internal photoemission from one group on 12 channels and photoemission from seven groups on silicon. Between channels, a change in the insulator's conduction edge over the channel's valence edge was 0.68 eV off (root mean square), where 0.5 was allowed and predicting no change gives 0.70. A change of insulator was 0.69 eV off for electrons, against 0.64, and 0.87 for holes, against 0.92. Without silica, both were about twice as far off as predicting no change. Against internal photoemission, the conduction edges of insulators other than silica lay 0.5 eV too low on silicon, on average, and 0.5 eV too high on germanium. Barriers for holes were 0.7 eV too high on average, and Al₂O₃'s and HfO₂'s on silicon 0.9 to 2.3 eV too high. Nine of the alloy channels weren't compared, SiGe among them. The channel's gap, which the barrier for electrons subtracts, is unchecked, as are the density, the permittivity and the bonds.", "properties": {}}, "caveats": ["The potential feels no long-range field, and it sets where the ions near the interface end up, and so the interface's dipole. Melting eight pairs again in r²SCAN moved their mean barriers by up to 0.7 eV, and the standard errors leave that out.", "A stack has a gap if r²SCAN gives it over 0.3 eV at its one k-point. The others are averaged in, and the mean is unsound if they are the majority.", "By our own rule, a cell is partly crystallised if its cations' strongest Bragg peak is over half a perfect crystal's. Glassy ones have 0.15 to 0.4 of it, and some lie between.", "The hybrid's gaps of these glasses can miss those of real films by about 2 eV either way. Silica's is 9.9 eV against a measured 8.9 (Afanas'ev and Stesmans, 2000)."], "percent_of_stacks_with_a_gap": 100.0, "channel_gap_ev": 0.516, "values": {"electron_barrier_ev": 1.323, "hole_barrier_ev": 3.733, "insulator_gap_ev": 5.572, "density_g_cm3": 7.07, "optical_permittivity": 4.065}, "standard_errors_of_sampling": {"electron_barrier_ev": 0.08, "hole_barrier_ev": 0.081, "insulator_gap_ev": 0.078, "density_g_cm3": 0.098, "optical_permittivity": 0.071}, "standard_deviation_between_stacks_ev": 0.217, "with_the_glass_edges_from": {"r2scan": {"electron_barrier_ev": 0.68, "hole_barrier_ev": 2.857}, "hse06": {"electron_barrier_ev": 1.072, "hole_barrier_ev": 3.54}, "dielectric_dependent_pbe0_at_rest": {"electron_barrier_ev": 1.458, "hole_barrier_ev": 3.938}}, "partly_crystallised_but_counted_with_the_rest": {"stacks": "0 of 10", "cells_of_the_glass": "0 of 6"}, "definitions": "The barrier for holes is the channel's valence edge less the insulator's, and that for electrons is the insulator's conduction edge less the channel's. By our own rule, the glass's valence edge passes over one filled level for every 20 anions, which in oxides usually puts it 0.2 to 0.7 eV under the highest, and with nitrogen can put it further. Its conduction edge passes over up to as many empty levels that are spread over fewer than ten atoms.", "run_times": ["r²SCAN and HSE06 on the channel's crystal in our DFT code (8 atoms): 64 s on 16 vCPUs (AMD EPYC).", "melt, quench and vibrations of the glass with PET-MAD, 6 runs (102 atoms): 1,970 to 2,643 s each on 4 vCPUs (AMD EPYC).", "r²SCAN relaxation of the glass in our DFT code, 6 runs (102 atoms): 142 to 890 s each on 16 vCPUs (AMD EPYC, Intel Xeon).", "levels of the glass in our DFT code, once with HSE06 and twice with dielectric-dependent PBE0, 6 runs (102 atoms): 246 to 553 s each on 16 vCPUs (AMD EPYC).", "melt and quench of the insulator on the channel with PET-MAD, 10 runs (243 atoms): 782 to 2,846 s each on 16 vCPUs (AMD EPYC, Intel Xeon).", "r²SCAN relaxation of the stack in our DFT code, 10 runs (243 atoms): 350 to 1,229 s each on 16 vCPUs (AMD EPYC, Intel Xeon)."]}